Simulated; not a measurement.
{"formula": "Sc6GeSi2Se3", "space_group": "C2/m", "property": "orbital make-up of the electronic states", "method": {"name": "r²SCAN, with Löwdin's projections of the states", "program": "our DFT code", "known_error": "In our tests on 61 crystals, our DFT code and VASP agreed within 0.05 eV on a centre and 1 point on a share nine times in ten, but another choice of orbitals often changes a share by 10 to 60% of itself, and typically moves a centre by 0.1 eV, or by 0.3 for an early metal's d and 0.7 for a metal's p."}, "notes": ["Our DFT code projects the states on free atoms' orbitals, made orthogonal by Löwdin's method, and our own script averages over energy, so counts and shares are approximate.", "A shell's centre is the mean energy of the middle 80% of its filled states, over all its element's atoms, and its marks are the means around their 10% and 90% points. Its count includes its share of the bonds, so a formally empty shell has one too.", "Energies are from the Fermi level, and states are counted down to −17 eV. A shell may have gaps between its marks, so its centre is a mean and needn't be a level. Weight in a distant band can pull a mark far out, and the centre too.", "Densities of states are of both spins, and are converged to about 5%, except beside narrow peaks and in dips. Those at the Fermi level are averaged over about 0.1 eV, so beside a steep edge they take in its tail.", "The rest of the states lies in shells that aren't named, such as most elements' outer s, or in no orbital, as between the atoms. Most metals' empty p shells aren't projected on, so their neighbours' counts and shares take in part of that weight.", "The d shell of Sc is wide enough to take in part of the neighbours' states, so its weight in the filled states and at the Fermi level can be too high.", "These states are calculated without spin–orbit coupling, which would split Se 4p."], "structure": {"cell": {"a": 17.017, "b": 3.861, "c": 7.818, "beta": 104.48}, "sites": [["Sc", "4i", 0.1641, 0, 0.092], ["Sc", "4i", 0.1699, 0, 0.5757], ["Sc", "4i", 0.4966, 0, 0.7567], ["Ge", "2a", 0, 0, 0], ["Si", "4i", 0.3332, 0, 0.6663], ["Se", "2c", 0, 0, 0.5], ["Se", "4i", 0.3335, 0, 0.1665]], "relaxed_in": "r²SCAN", "starting_structure": "a calculated one from the Alexandria database"}, "values": {"filled_shells": {"Sc 3d": {"electrons_per_atom": 1.8, "centre_eV": -2.31, "lower_mark_eV": -6.6, "upper_mark_eV": -0.5}, "Ge 4s": {"electrons_per_atom": 1.5, "centre_eV": -8.19, "lower_mark_eV": -8.8, "upper_mark_eV": -6.4}, "Ge 4p": {"electrons_per_atom": 3.4, "centre_eV": -1.67, "lower_mark_eV": -3.7, "upper_mark_eV": -0.6}, "Si 3p": {"electrons_per_atom": 3.4, "centre_eV": -1.66, "lower_mark_eV": -3.6, "upper_mark_eV": -0.6}, "Se 4p": {"electrons_per_atom": 4.8, "centre_eV": -4.16, "lower_mark_eV": -5.3, "upper_mark_eV": -2.7}}, "states_at_the_fermi_level_per_eV_per_atom": 0.16, "mean_states_per_eV_per_atom_in_ranges_from_the_fermi_level": {"−1.5 to 0 eV": 0.56, "−0.3 to 0 eV": 0.19, "0 to 0.3 eV": 0.15, "0 to 1.5 eV": 0.36}, "shares_at_the_fermi_level_percent": {"Sc 3d": 64, "Si 3p": 17, "Ge 4p": 9, "Se 4p": 7, "the rest": 3}, "states_at_the_fermi_level_per_eV_per_atom_of_its_element": {"Sc 3d": 0.21, "Ge 4s": 0.001, "Ge 4p": 0.17, "Si 3p": 0.16, "Se 4p": 0.046}}, "ground_state": {"method": "r²SCAN", "program": "our DFT code", "energy_above_hull_meV_per_atom": 51, "magnetic_order": "none"}, "notes_on_the_results": {"notes": ["Within 1.5 eV of the Fermi level the density of states, per eV and atom and averaged over about 0.1 eV, is highest (0.95) at −1.45 eV. It stays above half of that from −1.88 to −0.43 eV, which reaches beyond those 1.5 eV. Within 1.5 eV of the Fermi level it is lowest (0.15) at +0.20 eV."]}, "run_times": {"this_property": ["Our DFT code, r²SCAN single point with density of states (12 atoms, 500 k-points, 2,916-point k-mesh for the density of states): 97 s on 16 vCPUs (AMD EPYC)."]}}